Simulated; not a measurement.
{"material": "amorphous SiO₂/largely crystalline HfO₂ with an oxide layer of 75% In and 25% Lu", "family": "dipole layers between amorphous silica and largely crystalline hafnia", "design": {"dopant": "In", "codopant": "Lu", "share": 25}, "added_cations_1e14_per_cm2": {"In": 5.44, "Lu": 1.81}, "method": "Learned potentials made this structure. NEP89 quenched the two films, and PET-MAD relaxed them, and then, with every mass set to 25 u, melted the middle of the stack at 5000 K, held it at 3200 K for 4.5 ps, cooled it to 1400 K in 9 ps and then to 100 K, and relaxed it. r²SCAN at 500 eV (PAW, Γ point, dipole correction) then relaxed it for up to 12 steps, towards 0.12 eV/Å. Atoms tagged 0 stayed where the potentials put them, and those tagged 2 moved as one body. The undoped stacks' and crystalline oxides' values were calculated beforehand in the DFT code, with the same PAW files. A threshold shift is the vacuum step of a blank, which is the same stack with a layer of HfO₂, less this stack's.", "check_against_measurements": "This method missed its check: for six elements, differences between mean shifts were 0.32 V off, where 0.25 was allowed and predicting no change gives 0.44. That supports a large change's direction, and not its size. The other quantities are unchecked. No measured shift was compared for In. No measured shift was compared for Lu.", "limits": "There is no silicon channel, gate metal or fixed charge, and the layer was put at the interface by hand. The potentials have no explicit long-range electrostatics. PET-MAD's energies favour large dipoles more than r²SCAN's do, so it probably exaggerates differences between layers. The slab's free faces can set its gap. The melt's height is fixed by an assumed volume for each oxide, which the added thickness mostly repeats.", "note": "This is one small glass. Its step scatters from glass to glass by 0.6 to 1.2 V, depending on the layer, so only the mean of many is a prediction. A state's shares are as the DFT code divides it among the atoms, and another division would give other shares.", "zero_of_the_shifts": "The blank only adds HfO₂ to HfO₂, which should shift nothing, yet its vacuum step lies 0.26 ± 0.05 V from that of the stack with no layer, for an unknown cause. So the zero of these shifts is unsure by about that much, and those from the blank were mostly more negative than the measured ones. This layer's mean shift is negative from the blank and positive from the stack with no layer, so the calculation doesn't show which way it moves a threshold.", "threshold_shift_of_all_cells_V": {"mean": -0.205, "standard_error": 0.072, "cells": 127, "mean_from_the_stack_with_no_layer": 0.057}, "r2SCAN": {"vacuum_step_hafnia_less_silica_eV": -2.885, "slab_gap_eV": 2.32, "highest_filled_state_shares": {"O": 0.95, "Si": 0.03, "Hf": 0.0, "Lu": 0.0, "In": 0.02}, "lowest_empty_state_shares": {"O": 0.51, "Si": 0.0, "Hf": 0.16, "Lu": 0.01, "In": 0.31}, "threshold_shift_V": 1.497, "largest_force_left_eV_per_angstrom": 0.108, "dopants": {"In": {"effective_coordination_number": 4.87, "oxygen_bond_angstrom": 2.131, "share_of_its_oxygens_on_Si": 0.59, "share_of_its_oxygens_on_Hf": 0.52}, "Lu": {"effective_coordination_number": 4.86, "oxygen_bond_angstrom": 2.146, "share_of_its_oxygens_on_Si": 0.4, "share_of_its_oxygens_on_Hf": 0.5}}, "Si_O_Si_bridges": 39, "oxygens_on_one_Si": 18, "O_O_bonds": 0}, "structure_from_the_learned_potentials": {"cell_angstrom": [10.5, 10.5, 29.0], "elements": "O O O Si O O Si Si O O O O O O Si O O Si Si O O O Si O O Si Si Si Si O O O Si Si O O O O O O O O O Si O Si O O O O O O Si Si Si O Si O Si O Si O O Si O Si Si O O O O O O O Hf O O O Hf O O O Hf O O O O Hf Hf Hf O Hf Hf Hf O Hf Hf O Hf O Hf Hf O O O Hf Hf O O O O O Hf O O O Hf O O O Hf Hf O Hf O Hf Hf O O O O O O O O O Hf O O O O O O O O O Lu O In O O O O In O In O O O O In Lu In In", "tags": "00101011101100111000011000001111010101111000110011001100011111110000110021212221121112122211212111211121221221111212221222212111111222112222121211111111111111111111", "positions_angstrom": [[1.993, 1.491, 8.894], [4.124, 2.274, 7.497], [1.45, 4.772, 15.192], [9.264, 4.665, 5.972], [8.801, 9.119, 10.198], [5.684, 2.677, 5.465], [4.849, 9.248, 9.38], [4.675, 3.528, 11.003], [8.026, 1.0, 10.229], [8.797, 4.752, 7.527], [8.527, 3.435, 9.926], [0.875, 5.997, 10.1], [2.145, 7.383, 7.957], [10.11, 0.345, 8.649], [6.222, 8.54, 13.478], [0.063, 10.275, 11.855], [3.612, 3.364, 9.776], [0.971, 0.713, 7.886], [4.201, 2.12, 5.891], [4.209, 0.537, 5.529], [8.827, 8.846, 5.982], [3.922, 2.872, 12.304], [8.673, 10.426, 9.233], [0.707, 1.694, 6.603], [6.186, 9.282, 5.962], [2.077, 8.446, 6.724], [9.853, 7.606, 6.292], [4.667, 9.713, 6.35], [4.236, 1.798, 13.436], [4.642, 7.683, 9.182], [9.317, 0.091, 15.137], [10.414, 7.541, 12.017], [0.854, 7.152, 8.921], [0.545, 6.06, 11.746], [7.365, 2.613, 7.596], [8.216, 2.53, 12.385], [4.688, 10.034, 7.938], [3.81, 9.915, 10.51], [1.806, 5.992, 12.826], [0.947, 8.537, 9.855], [3.24, 0.495, 12.991], [10.065, 7.369, 7.918], [2.804, 2.816, 5.318], [7.881, 3.848, 8.514], [4.742, 8.804, 12.817], [7.658, 2.415, 10.869], [1.689, 9.894, 7.329], [1.978, 3.761, 7.595], [10.056, 4.877, 12.164], [7.228, 7.149, 11.006], [3.549, 8.567, 6.049], [7.71, 10.076, 7.985], [3.56, 9.6, 12.064], [2.165, 6.04, 14.414], [2.926, 2.761, 8.464], [8.186, 3.61, 5.299], [1.425, 3.113, 6.21], [6.26, 9.5, 10.143], [10.467, 0.136, 16.253], [8.333, 10.066, 18.33], [7.424, 8.71, 10.963], [6.567, 4.746, 8.75], [5.746, 1.374, 13.583], [0.677, 8.842, 11.41], [9.304, 6.249, 5.556], [7.235, 2.443, 5.974], [7.643, 9.903, 6.375], [7.726, 0.898, 5.683], [6.483, 7.029, 13.871], [4.91, 5.055, 11.324], [0.268, 4.088, 5.639], [0.856, 7.983, 5.741], [8.232, 4.759, 23.648], [3.281, 6.634, 18.24], [1.687, 3.007, 23.272], [10.338, 3.736, 17.022], [8.229, 1.26, 23.644], [0.216, 10.008, 21.887], [9.602, 8.257, 22.173], [3.764, 1.258, 20.041], [6.729, 1.254, 20.25], [0.214, 3.009, 21.885], [5.385, 9.477, 16.8], [2.996, 2.729, 17.405], [0.137, 9.202, 17.038], [2.939, 10.014, 21.689], [4.271, 8.171, 20.13], [1.688, 10.008, 23.274], [1.688, 6.506, 23.268], [6.939, 6.507, 23.276], [8.238, 2.596, 15.091], [3.363, 3.109, 19.407], [4.354, 8.259, 22.171], [3.501, 9.877, 19.428], [2.982, 8.26, 23.64], [7.162, 9.852, 19.806], [8.496, 6.455, 19.398], [9.451, 8.3, 20.04], [6.935, 3.007, 23.273], [3.46, 9.539, 17.243], [6.903, 3.122, 19.821], [9.399, 3.632, 13.522], [0.539, 1.258, 23.7], [6.724, 5.241, 19.52], [2.982, 4.757, 23.639], [9.602, 1.258, 22.173], [10.212, 3.009, 18.927], [5.791, 8.261, 23.701], [5.464, 3.006, 21.882], [6.873, 7.786, 19.564], [9.965, 1.27, 20.047], [1.498, 3.907, 19.41], [4.894, 2.605, 16.569], [2.941, 6.509, 21.684], [5.906, 0.959, 16.421], [5.466, 6.509, 21.886], [4.349, 1.257, 22.173], [0.541, 4.76, 23.698], [8.475, 5.861, 17.469], [8.19, 10.008, 21.689], [6.937, 10.008, 23.273], [9.6, 4.758, 22.173], [8.232, 8.258, 23.646], [5.22, 6.638, 19.102], [0.541, 8.255, 23.699], [8.152, 3.955, 16.5], [10.231, 9.977, 19.026], [6.105, 4.172, 16.163], [0.517, 2.535, 13.87], [1.645, 9.284, 19.202], [5.277, 3.004, 18.56], [8.189, 6.508, 21.69], [0.216, 6.507, 21.879], [5.79, 4.758, 23.697], [5.476, 9.981, 18.702], [9.461, 4.687, 20.019], [4.353, 4.757, 22.169], [5.788, 1.257, 23.699], [2.935, 3.003, 21.686], [2.981, 1.259, 23.648], [4.106, 4.898, 20.055], [8.186, 3.011, 21.689], [3.659, 2.364, 14.886], [5.468, 10.009, 21.88], [6.285, 9.376, 14.919], [2.133, 8.867, 12.249], [10.446, 5.888, 16.383], [7.345, 9.274, 12.543], [0.989, 0.572, 13.404], [1.399, 7.228, 15.336], [5.59, 7.439, 17.158], [8.994, 5.035, 14.981], [3.716, 6.072, 14.747], [1.938, 6.022, 19.743], [8.188, 2.956, 18.33], [5.812, 6.19, 9.911], [1.36, 0.565, 15.463], [6.058, 2.666, 10.782], [0.526, 6.637, 18.346], [0.021, 1.142, 17.582], [7.403, 0.75, 14.602], [5.586, 6.139, 15.421], [1.587, 2.772, 15.751], [1.95, 8.029, 17.257]]}, "structure_after_r2SCAN": {"cell_angstrom": [10.5, 10.5, 29.0], "elements": "O O O Si O O Si Si O O O O O O Si O O Si Si O O O Si O O Si Si Si Si O O O Si Si O O O O O O O O O Si O Si O O O O O O Si Si Si O Si O Si O Si O O Si O Si Si O O O O O O O Hf O O O Hf O O O Hf O O O O Hf Hf Hf O Hf Hf Hf O Hf Hf O Hf O Hf Hf O O O Hf Hf O O O O O Hf O O O Hf O O O Hf Hf O Hf O Hf Hf O O O O O O O O O Hf O O O O O O O O O Lu O In O O O O In O In O O O O In Lu In In", "tags": "00101011101100111000011000001111010101111000110011001100011111110000110021212221121112122211212111211121221221111212221222212111111222112222121211111111111111111111", "positions_angstrom": [[1.993, 1.491, 8.894], [4.124, 2.274, 7.497], [1.282, 4.644, 15.049], [9.264, 4.665, 5.972], [8.76, 9.018, 10.132], [5.684, 2.677, 5.465], [4.812, 9.202, 9.346], [4.651, 3.468, 10.965], [8.017, 0.887, 10.216], [8.797, 4.752, 7.527], [8.472, 3.353, 9.934], [0.818, 5.932, 10.021], [2.145, 7.383, 7.957], [10.11, 0.345, 8.649], [6.184, 8.446, 13.396], [-0.015, 10.146, 11.781], [3.6, 3.462, 9.73], [0.971, 0.713, 7.886], [4.201, 2.12, 5.891], [4.209, 0.537, 5.529], [8.827, 8.846, 5.982], [3.822, 2.753, 12.174], [8.697, 10.36, 9.204], [0.707, 1.694, 6.603], [6.186, 9.282, 5.962], [2.077, 8.446, 6.724], [9.853, 7.606, 6.292], [4.667, 9.713, 6.35], [4.092, 1.704, 13.332], [4.657, 7.632, 9.141], [9.372, -0.105, 14.736], [10.329, 7.415, 11.971], [0.854, 7.152, 8.921], [0.438, 5.934, 11.634], [7.365, 2.613, 7.596], [8.054, 2.291, 12.339], [4.688, 10.034, 7.938], [3.728, 9.801, 10.464], [1.711, 5.803, 12.669], [0.937, 8.495, 9.861], [3.163, 0.367, 12.912], [10.065, 7.369, 7.918], [2.804, 2.816, 5.318], [7.881, 3.848, 8.514], [4.704, 8.696, 12.737], [7.564, 2.294, 10.777], [1.689, 9.894, 7.329], [1.978, 3.761, 7.595], [9.914, 4.765, 12.02], [7.12, 7.163, 11.092], [3.549, 8.567, 6.049], [7.71, 10.076, 7.985], [3.488, 9.476, 12.013], [2.015, 5.894, 14.262], [2.926, 2.761, 8.464], [8.186, 3.61, 5.299], [1.425, 3.113, 6.21], [6.202, 9.494, 10.136], [10.356, -0.071, 16.016], [8.095, 9.697, 18.052], [7.376, 8.7, 10.908], [6.59, 4.755, 8.788], [5.596, 1.365, 13.657], [0.624, 8.716, 11.409], [9.304, 6.249, 5.556], [7.235, 2.443, 5.974], [7.643, 9.903, 6.375], [7.726, 0.898, 5.683], [6.467, 6.948, 13.791], [5.018, 4.943, 11.406], [0.268, 4.088, 5.639], [0.856, 7.983, 5.741], [7.976, 4.406, 23.418], [3.091, 6.287, 17.941], [1.432, 2.654, 23.042], [10.154, 3.527, 16.828], [7.974, 0.907, 23.414], [-0.04, 9.655, 21.656], [9.347, 7.904, 21.943], [3.541, 0.909, 19.814], [6.506, 0.908, 20.003], [-0.042, 2.656, 21.655], [5.241, 9.223, 16.598], [2.784, 2.474, 17.225], [-0.045, 8.978, 16.77], [2.683, 9.661, 21.459], [3.987, 7.793, 19.9], [1.433, 9.654, 23.044], [1.433, 6.153, 23.038], [6.683, 6.154, 23.046], [8.189, 2.312, 14.926], [3.145, 2.77, 19.195], [4.099, 7.906, 21.94], [3.294, 9.534, 19.19], [2.727, 7.906, 23.41], [6.966, 9.504, 19.569], [8.241, 6.12, 19.186], [9.192, 7.992, 19.808], [6.68, 2.654, 23.042], [3.297, 9.232, 17.018], [6.688, 2.779, 19.577], [9.293, 3.485, 13.354], [0.284, 0.905, 23.47], [6.479, 4.906, 19.28], [2.727, 4.404, 23.408], [9.346, 0.904, 21.943], [9.999, 2.676, 18.69], [5.536, 7.908, 23.47], [5.209, 2.653, 21.652], [6.627, 7.444, 19.378], [9.728, 0.914, 19.815], [1.263, 3.578, 19.207], [4.69, 2.366, 16.363], [2.685, 6.156, 21.454], [5.544, 0.698, 16.428], [5.211, 6.156, 21.656], [4.094, 0.904, 21.942], [0.286, 4.407, 23.468], [8.256, 5.597, 17.258], [7.934, 9.655, 21.459], [6.682, 9.655, 23.042], [9.345, 4.405, 21.943], [7.977, 7.904, 23.416], [4.997, 6.315, 18.833], [0.286, 7.902, 23.469], [7.974, 3.663, 16.297], [9.997, 9.644, 18.752], [5.959, 3.905, 15.974], [0.407, 2.412, 13.702], [1.423, 8.974, 18.937], [5.045, 2.738, 18.382], [7.933, 6.155, 21.46], [-0.039, 6.154, 21.648], [5.535, 4.404, 23.467], [5.265, 9.564, 18.537], [9.202, 4.346, 19.796], [4.098, 4.404, 21.938], [5.533, 0.904, 23.469], [2.68, 2.65, 21.455], [2.726, 0.906, 23.418], [3.842, 4.585, 19.832], [7.931, 2.658, 21.458], [3.421, 2.293, 14.717], [5.213, 9.656, 21.65], [6.279, 9.317, 14.793], [2.076, 8.717, 12.247], [10.196, 5.732, 16.15], [7.309, 9.306, 12.503], [0.872, 0.431, 13.343], [1.188, 7.083, 15.102], [5.436, 7.133, 16.924], [8.768, 4.816, 14.781], [3.56, 5.977, 14.606], [1.759, 5.678, 19.447], [7.984, 2.64, 18.104], [5.772, 6.147, 9.947], [1.297, 0.426, 15.375], [5.972, 2.521, 10.689], [0.34, 6.383, 18.11], [-0.246, 0.89, 17.367], [7.464, 0.578, 14.015], [5.481, 5.868, 15.179], [1.406, 2.646, 15.607], [1.788, 7.762, 17.02]]}, "run_times": ["melt and quench of 2 cells with the learned potential PET-MAD, 64 runs (164 atoms): 2,206 to 5,253 s each on 4 vCPUs (AMD EPYC, Intel Xeon).", "r²SCAN relaxation, 128 runs (164 atoms): 121 to 874 s each on 16 vCPUs (AMD EPYC, Intel Xeon).", "HSE06 single point, 4 runs (164 atoms): 380 to 559 s each on 16 vCPUs (AMD EPYC)."]}